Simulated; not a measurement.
{"formula": "BaLaBS4", "space_group": "P2_1/m", "property": "Bader charges", "method": {"name": "r²SCAN, with Bader's analysis of the density", "program": "our DFT code", "known_error": "In our tests on over 100 crystals, our DFT code's and VASP's mean charges of an element differed by 0.01 e in the median, and by about 0.3 e at most, in perchlorates, where our DFT code's match a calculation with all the electrons."}, "notes": ["A Bader charge is not an oxidation state: in a salt it's usually smaller, and in an alloy it also counts how the atoms share the space.", "Our own script averages the atoms' charges, and gives any maximum of the density on a bond between two like atoms of a non-metal or metalloid to those atoms.", "The remaining notes are on the crystal's structure and ground state.", "The gap in r²SCAN is typically 20 to 30% too narrow, by our tests."], "structure": {"cell": {"a": 6.136, "b": 6.484, "c": 8.634, "beta": 108.96}, "sites": [["Ba", "2e", 0.2011, 0.25, 0.4206], ["La", "2e", 0.281, 0.25, 0.9552], ["B", "2e", 0.6961, 0.25, 0.7986], ["S", "2e", 0.8564, 0.25, 0.0383], ["S", "2e", 0.8943, 0.25, 0.6622], ["S", "4f", 0.4991, 0.509, 0.2482]], "relaxed_in": "r²SCAN", "starting_structure": "a calculated one from the Alexandria database"}, "values": {"mean_charges_e": {"Ba": 1.53, "La": 1.93, "B": 1.58, "S": -1.26}, "mean_basin_volumes_Å3": {"Ba": 26.8, "La": 20.4, "B": 3.9, "S": 27.8}}, "ground_state": {"method": "r²SCAN", "program": "our DFT code", "energy_above_hull_meV_per_atom": 0, "magnetic_order": "none"}, "run_times": {"this_property": ["Our DFT code, r²SCAN single point with Bader charges (14 atoms, 120 k-points): 50 s on 4 vCPUs (AMD EPYC)."]}}